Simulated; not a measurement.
{"formula": "Y6As3P2Se", "space_group": "C2/m", "property": "relaxed structure and formation energy", "method": {"name": "r²SCAN", "program": "dft", "known_error": "On compounds other than oxides and halides in our tests, it missed measured formation enthalpies by 0.06 eV per atom and volumes by 1.6% on average. Its competing phases and elements may have used any of our builds. Put on one zero, their energies agreed within 0.13 meV per atom in nine of ten, but about one magnetic run in fifty ended in another state."}, "notes": ["A learned potential took the relaxation's first steps, and DFT finished it. No distortion of lower symmetry was looked for, except any that an order of spins or orbitals brings, so the crystal may be unstable against one.", "The hull is built from a list of measured and predicted phases of these elements, in the same method. Most of those were relaxed by a learned potential and then loosely by DFT, which in a few left the potential's cell as it was.", "In our tests the cohesive energies of 22 transition metals missed by 0.4 eV per atom on average, and a compound carries its elements' errors in proportion.", "The states at the Fermi level are averaged over about 0.1 eV.", "A label such as Y1 counts that element's sites, in the structure's order.", "The formation energy is relative to hcp Y (ferromagnetic in r²SCAN, unlike the real metal; the moments lower that metal by about 40 meV per Y atom), black As (not its usual form), black P (measured enthalpies usually start from red P or else from white P, which lies higher) and trigonal Se.", "Our list of phases has no other structure of this formula, so none was compared."], "structure": {"cell": {"a": 17.757, "b": 4.076, "c": 8.157, "beta": 103.22}, "sites": [["Y", "4i", 0.1688, 0, 0.08], ["Y", "4i", 0.1702, 0, 0.5902], ["Y", "4i", 0.4977, 0, 0.241], ["As", "2a", 0, 0, 0], ["As", "4i", 0.3354, 0, 0.6663], ["P", "4i", 0.3337, 0, 0.1677], ["Se", "2c", 0, 0, 0.5]], "relaxed_in": "r²SCAN", "before_relaxation": {"source": "a calculated one from the Alexandria database", "space_group": "C2/m", "cell": {"a": 17.773, "b": 4.081, "c": 8.175, "beta": 103.15}, "sites": [["Y", "4i", 0.1688, 0, 0.0794], ["Y", "4i", 0.1701, 0, 0.5909], ["Y", "4i", 0.4974, 0, 0.2412], ["As", "2a", 0, 0, 0], ["As", "4i", 0.3355, 0, 0.6664], ["P", "4i", 0.3335, 0, 0.1674], ["Se", "2c", 0, 0, 0.5]]}}, "values": {"formation_energy_eV_per_atom": -1.917, "energy_above_hull_meV_per_atom": 9, "cohesive_energy_eV_per_atom": 5.47, "band_gap_eV": 0.0, "states_at_fermi_level_per_eV_per_atom": 0.16, "unenhanced_sommerfeld_coefficient_mJ_per_K2_per_mol_of_atoms": 0.38, "density_g_per_cm3": 5.2, "volume_Å3_per_atom": 23.95, "magnetic_order": "none", "dimensions_of_bonding": 3, "is_polar": false, "nearest_neighbours_Å": {"Y–As": 2.84, "Y–P": 2.84, "Y–Se": 2.93}, "neighbours": {"Y1": "3 P (1 at 2.85 and 2 at 2.86 Å) and 3 As at 2.92 Å [YP₃As₃ octahedron]", "Y2": "2 P at 2.85 Å, 3 As (1 at 2.86 and 2 at 2.91 Å) and 1 Se at 2.94 Å [YP₂As₃Se octahedron]", "Y3": "1 P at 2.84 Å, 3 As (2 at 2.84 and 1 at 2.88 Å) and 2 Se at 2.93 Å [YPAs₃Se₂ octahedron]", "As1": "6 Y (4 at 2.84 and 2 at 2.92 Å)", "As2": "6 Y at 2.86 to 2.92 Å", "P": "6 Y (1 at 2.84, 3 at 2.85 and 2 at 2.86 Å)", "Se": "6 Y (4 at 2.93 and 2 at 2.94 Å)"}, "shortest_distances_of_other_pairs_Å": {"Y–Y": 3.95}, "lowest_mixture_of_other_formulas": [{"formula": "Y6As5Se", "space_group": "C2/m", "share_of_atoms": 0.6, "formation_energy_eV_per_atom": -1.903, "structure_is_from": "Alexandria"}, {"formula": "Y6P5Se", "space_group": "C2/m", "share_of_atoms": 0.4, "formation_energy_eV_per_atom": -1.962, "structure_is_from": "Alexandria"}], "energy_above_that_mixture_meV_per_atom": 9}, "notes_on_the_results": {"notes": ["Through its 3 As and 3 P, Y1 shares edges with 12 Y, and corners with 6 Y (Y–P/As–Y 177 to 180°). Through its 3 As, 2 P and 1 Se, Y2 shares edges with 12 Y, and corners with 6 Y (Y–P/As/Se–Y 177 to 180°). Through its 3 As, 1 P and 2 Se, Y3 shares edges with 12 Y, and corners with 6 Y (Y–As/P/Se–Y 177 to 180°).", "No lower state came from starting with parallel spins."]}, "run_times": {"relaxation_and_ground_state": ["The learned potential PET-MAD, first guess at the structure, which DFT may not use (12 atoms): 19 s on 4 vCPUs (AMD EPYC).", "r²SCAN single point, 2 runs (12 atoms): 15 s (135 k-points, light settings) and 24 s (36 k-points, spin-polarised) on 4 vCPUs (AMD EPYC).", "r²SCAN single point, 3 runs (12 atoms): from 8 s (135 k-points, spin-polarised, light settings) to 9 s (288 k-points) on 16 vCPUs (AMD EPYC), summing to 26 s.", "r²SCAN relaxation (12 atoms, 162 k-points, 4 steps): 15 s on 16 vCPUs (AMD EPYC).", "r²SCAN single point with band energies (12 atoms, 160 k-points, bands at 225 k-points): 14 s on 16 vCPUs (AMD EPYC).", "Together these used 19 vCPU-minutes."]}}